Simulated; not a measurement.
{"title": "B(CH₃)₃(g) → B(CH₃)₂* + CH₃*, at two bonded surface atoms (bare Si and bare Si) on otherwise H-covered Si(110)", "sort": "dissociative adsorption", "process": "epitaxy on Si from the vapour, or its doping, pretreatment or contamination", "equation": "B(CH₃)₃(g) → B(CH₃)₂* + CH₃*", "surface": "H-covered Si(110): unreconstructed. Each dangling bond bears H, except at the reacting site. The site is two bonded surface atoms (Si and Si), which are bare. What it costs to uncover a site isn't counted. In the equation, * marks a group on the surface.", "molecules": ["trimethylborane"], "series": [{"series": "dissociative adsorption, as the reaction changes (crystal: Si; face: (110); cover of the other sites: H; at two bonded surface atoms (bare Si and bare Si))", "what_changes": "the reaction", "here": "B(CH₃)₃(g) → B(CH₃)₂* + CH₃*"}, {"series": "dissociative adsorption, as the face changes (reaction: B(CH₃)₃(g) → B(CH₃)₂* + CH₃*; crystal: Si; cover of the other sites: H)", "what_changes": "the face", "here": "(110), at two bonded surface atoms (bare Si and bare Si)"}, {"series": "dissociative adsorption, as the crystal changes (reaction: B(CH₃)₃(g) → B(CH₃)₂* + CH₃*; face: (110); cover of the other sites: H; site: two bonded surface atoms)", "what_changes": "the crystal", "here": "Si, at two bonded surface atoms (bare Si and bare Si)"}], "method": {"slab": "The slab has 5 atomic layers, and was built at the bulk's r²SCAN+rVV10 lattice constants. Its lowest layer is held, as is the underside's ending of H. The top's reconstruction and cover were chosen, and weren't tested against others. For this record DFT relaxed all but the 24 held atoms of the slab's 82 (Si₆₀H₂₂), in a periodic cell of 11.53 by 10.87 Å at 90° (1.25 nm²) that is 25 Å high.", "dft": "Plane-wave PAW DFT in our DFT code, with a cutoff of 510 eV (around which the plane waves fade out), a 2×2 mesh of k-points shifted from Γ by 0.5 and 0.5 of a step, Gaussian smearing of 0.02 eV and a dipole correction. Each gas is one molecule in a box, at the same cutoff. Structures were converged on r²SCAN+rVV10's own forces, to 0.03 eV/Å unless a doubt says otherwise, by our optimiser, in which a learned potential only chooses the next point. Each energy is then a single point with a search for lower electronic states, magnetic ones included. The values in HSE06-D3(BJ), rev-vdW-DF2 and RPBE are such single points on r²SCAN+rVV10's structures, and not those methods' own minima or saddles. RPBE has no dispersion term, so can put a state that dispersion binds, as it does a large adsorbed molecule, far too high.", "search": "Paths were searched with the potential PET-MAD (PET-MAD-S 1.6, learned from r²SCAN without spin), with D3(BJ) added. From 2 choices of reacting atoms it relaxed 101 poses with the bonds half made, tried to climb from 7 of them to saddles, and drove the bonds from 10 other starts, and found 15 paths, repeats included. 3 of the lowest paths were then tried in DFT. The record gives one that runs downhill from the gas if there is one, and otherwise the lowest, preferring those without side reactions. Each saddle has a negative curvature in DFT, and was followed down on both sides. A lower path, or another reaction altogether, may exist. Any barrier between the gas and the path's start wasn't searched for in DFT.", "clusters": "A value “on a cluster” is the slab's in HSE06-D3(BJ), plus the named method's less HSE06-D3(BJ)'s on C3H21BSi6, which is cut from each structure around the reacting atoms, with H on its 10 cut bonds. A gas is its own cluster. Those runs are our DFT code's, all-electron and scalar-relativistic, with the functionals in x2c-TZVPPall with added diffuse functions, and with no counterpoise correction. CCSD(T) is on restricted Hartree–Fock orbitals, with a frozen core and frozen natural orbitals, in x2c-TZVPPall, and MP2 adds the step to x2c-QZVPPall with diffuse functions, without extrapolating. Whatever the cluster leaves out, such as most of a molecule's binding by dispersion, stays the hybrid's. As a test of the cut, the change from r²SCAN+rVV10 to HSE06-D3(BJ) in the barrier differs by 0.06 eV between cluster and slab, or 28% of that value.", "zero_point_terms": "They are harmonic, from the vibrations of 13 atoms at and around the reacting bonds, with all the others held. Each is for r²SCAN+rVV10's own states, and needn't suit a method whose value is between others. None is given for a value whose free molecule isn't wholly among those atoms.", "warnings": "The optimiser's points go through the program's interface for dynamics, which can warn of a trajectory's energy whenever the search jumps to an unrelated structure. A real change of electronic state at a given structure shows against its single point, and is then listed as a doubt."}, "known_errors": ["This sort of step missed our check against measurements. Against 3 measured activation energies of hydrides' and HCl's sticking on Si(001) and Ge(001), with zero-point terms added and the lowest of our mechanisms for each, r²SCAN+rVV10 was off by 0.33 eV on average (98% of their mean size), and too low in each. On the same structures the error was 0.26 eV (77%) in HSE06-D3(BJ), 0.21 eV (62%) in rev-vdW-DF2, 0.19 eV (57%) in RPBE. An apparent activation energy of sticking is only a rough measure of the saddle's energy from the gas.", "In 94 random steps of this kind, a second search with two to four times the tries found a path more than 0.1 eV lower, or one with no barrier, in 6, where barriers averaged 1.0 eV. Six slower ones hadn't ended, and neither search can find a mechanism that wasn't among its routes.", "On our structures, mostly of non-metals, VASP's single points repeated 133 of r²SCAN+rVV10's barriers to 0.008 eV on average (1% of their mean size), and 159 reaction energies to 0.012 eV (1%). A finer k-mesh moved such values by under 0.01 eV on average (under 1%), and by 0.17 eV at most.", "Energies are electronic ones, extrapolated to no smearing, with no zero-point, thermal or entropy terms and no spin–orbit coupling. They hold for this slab and coverage, and the slab's size wasn't varied for this case."], "reacting_bonds": {"site_and_mechanism": "B(CH₃)₂ goes to a surface Si atom and CH₃ to the other", "bonds_to_form": ["B83–Si2", "C84–Si5"], "bonds_to_break": ["B83–C84"]}, "outcome": "One saddle was found on the path.", "values": [{"quantity": "barrier", "definition": "The energy of the saddle less that of the path's start.", "eV": {"r²SCAN+rVV10": 0.22, "CCSD(T) on a cluster": 0.31, "HSE06-D3(BJ)": 0.26, "rev-vdW-DF2": 0.29, "RPBE": 0.58, "ωB97M-V on a cluster": 0.3}, "agreement": "The slab's 3 methods with dispersion span 0.07 eV, or 32% of r²SCAN+rVV10's value.", "zero_point_term_to_add_eV": {"r²SCAN+rVV10": -0.04}}, {"quantity": "saddle's energy from the gas", "definition": "The energy of the saddle less that of the reactants apart. It's negative where the saddle lies below the gas's level.", "eV": {"r²SCAN+rVV10": -0.11, "CCSD(T) on a cluster": -0.06, "HSE06-D3(BJ)": -0.17, "rev-vdW-DF2": -0.06, "RPBE": 0.8, "ωB97M-V on a cluster": -0.08}, "agreement": "The slab's 3 methods with dispersion agree on the sign, and span 0.11 eV, or 100% of r²SCAN+rVV10's value. RPBE, without dispersion, has the opposite sign to r²SCAN+rVV10."}, {"quantity": "reverse barrier", "definition": "The energy of the saddle less that of the path's end.", "eV": {"r²SCAN+rVV10": 1.86, "CCSD(T) on a cluster": 1.96, "HSE06-D3(BJ)": 1.88, "rev-vdW-DF2": 1.71, "RPBE": 1.73, "ωB97M-V on a cluster": 1.92}, "agreement": "The slab's 3 methods with dispersion span 0.17 eV, or 9% of r²SCAN+rVV10's value.", "zero_point_term_to_add_eV": {"r²SCAN+rVV10": -0.06}}, {"quantity": "largest rise", "definition": "Each method's own largest rise from one state to a later one, between the reactants and the products, among the states that it calculated. In r²SCAN+rVV10 it's from the path's start to the saddle.", "eV": {"r²SCAN+rVV10": 0.22, "CCSD(T) on a cluster": 0.31, "HSE06-D3(BJ)": 0.26, "rev-vdW-DF2": 0.29, "RPBE": 0.8, "ωB97M-V on a cluster": 0.3}, "agreement": "The slab's 3 methods with dispersion span 0.07 eV, or 32% of r²SCAN+rVV10's value.", "zero_point_term_to_add_eV": {"r²SCAN+rVV10": -0.04}}, {"quantity": "adsorption energy", "definition": "The energy of the path's start less that of the reactants apart. It's negative where the gas binds, before it reacts. Only places near the reacting sites were searched.", "eV": {"r²SCAN+rVV10": -0.33, "CCSD(T) on a cluster": -0.36, "HSE06-D3(BJ)": -0.43, "rev-vdW-DF2": -0.35, "RPBE": 0.22, "ωB97M-V on a cluster": -0.38}, "agreement": "The slab's 3 methods with dispersion agree on the sign, and span 0.10 eV, or 30% of r²SCAN+rVV10's value. RPBE, without dispersion, has the opposite sign to r²SCAN+rVV10."}, {"quantity": "reaction energy", "definition": "The energy of the path's end less that of the reactants apart. It's negative where the step releases energy. The product is the minimum in which this path ends, and may not be the lowest.", "eV": {"r²SCAN+rVV10": -1.97, "CCSD(T) on a cluster": -2.02, "HSE06-D3(BJ)": -2.05, "rev-vdW-DF2": -1.77, "RPBE": -0.93, "ωB97M-V on a cluster": -2.01}, "agreement": "The slab's 3 methods with dispersion agree on the sign, and span 0.28 eV, or 14% of r²SCAN+rVV10's value. RPBE, without dispersion, has the same sign as r²SCAN+rVV10."}], "notes": ["No rate is given, since the barrier or the vibrations that were calculated don't support one."], "states": {"about": "All of these are r²SCAN+rVV10's, unless a key names another method. An atom's number is its place in the cell, and a bonded neighbour is any atom within about 1.3 times the sum of the covalent radii, which at a saddle can be a mere contact. Energies count from the surface before the step, with any arriving gas far away. An imaginary wavenumber is from DFT's curvature along a direction that the optimiser's model gave, so its size is a lower limit. Stiff vibrations are the harmonic ones above 1300 cm⁻¹, of the atoms around the reacting bonds alone. Bader's charges are left out where their basins were doubtful, and on a slab with covalent bonds between like atoms, where their signs can mislead. Löwdin's are on another scale, and are too positive by the electrons that their orbitals miss, as their mean shows. A slab's gap and edges are those of the whole thin slab at its k-points, surface states and underside included, so they aren't the material's own. Those points omit Γ, so they can overstate even the slab's gap, and serve only to compare states. Where a molecule has no bound empty level, its LUMO is a state of its box. The dipole is the whole cell's, and is positive where its positive end is on top.", "in_order": [{"state": "the surface before the step", "is": "a minimum", "bonded_neighbours_Å": {"Si2": "Si5 2.28, Si4 2.37, Si14 2.41", "Si5": "Si2 2.28, Si17 2.32, Si3 2.34"}, "loewdin_charges_e": {"Si2": -0.14, "Si5": 0.22, "mean of all atoms": 0.04}, "gap_eV": {"r²SCAN+rVV10": 1.0, "HSE06-D3(BJ)": 1.41}, "band_edges_from_the_vacuum_eV": {"r²SCAN+rVV10": {"highest_filled": -5.14, "lowest_empty": -4.15}, "HSE06-D3(BJ)": {"highest_filled": -5.35, "lowest_empty": -3.94}}, "dipole_e_Å": -0.07}, {"state": "the arriving gas", "is": "a molecule of BC₃H₉", "lengths_Å": {"B83–C84": 1.57}, "stiff_vibrations_per_cm": [1317, 1442, 1470, 2993, 3061, 3101], "bonded_neighbours_Å": {"B83": "C92 1.57, C88 1.57, C84 1.57", "C84": "H86 1.09, H87 1.09, H85 1.10, B83 1.57"}, "loewdin_charges_e": {"B83": 0.45, "C84": -0.63, "mean of all atoms": 0.03}, "homo_lumo_gap_eV": {"r²SCAN+rVV10": 6.68, "HSE06-D3(BJ)": 7.56}}, {"state": "the path's start", "is": "a minimum", "energy_eV": -0.33, "lengths_Å": {"B83–Si2": 3.01, "C84–Si5": 3.83, "B83–C84": 1.58}, "stiff_vibrations_per_cm": [1307, 1445, 1464, 2977, 3044, 3079], "bonded_neighbours_Å": {"Si2": "Si5 2.28, Si4 2.37, Si14 2.41", "Si5": "Si2 2.28, Si17 2.32, Si3 2.34", "B83": "C92 1.57, C88 1.58, C84 1.58", "C84": "H87 1.09, H86 1.09, H85 1.10, B83 1.58"}, "loewdin_charges_e": {"Si2": -0.1, "Si5": 0.23, "B83": 0.36, "C84": -0.62, "mean of all atoms": 0.04}, "gap_eV": {"r²SCAN+rVV10": 0.97, "HSE06-D3(BJ)": 1.39}, "dipole_e_Å": -0.1}, {"state": "the saddle", "is": "a saddle", "energy_eV": -0.11, "lengths_Å": {"B83–Si2": 2.22, "C84–Si5": 2.29, "B83–C84": 1.71}, "angles_deg": {"C84–B83–Si2": 100, "B83–C84–Si5": 87}, "imaginary_wavenumber_per_cm": 97, "stiff_vibrations_per_cm": [1327, 1353, 1483, 2576, 2994, 3103], "bonded_neighbours_Å": {"Si2": "B83 2.22, Si5 2.29, Si4 2.35, Si14 2.37", "Si5": "H86 1.86, C84 2.29, Si2 2.29, Si3 2.35, Si17 2.37", "B83": "C92 1.60, C88 1.61, C84 1.71, Si2 2.22", "C84": "H87 1.09, H85 1.10, H86 1.14, B83 1.71, Si5 2.29"}, "loewdin_charges_e": {"Si2": 0.03, "Si5": 0.39, "B83": 0.06, "C84": -0.57, "mean of all atoms": 0.04}, "gap_eV": {"r²SCAN+rVV10": 1.85, "HSE06-D3(BJ)": 2.3}, "dipole_e_Å": -0.06, "other_bonds_since_the_reactants": "Si5–H86 formed"}, {"state": "the path's end", "is": "a minimum", "energy_eV": -1.97, "lengths_Å": {"B83–Si2": 2.06, "C84–Si5": 1.89, "B83–C84": 3.69}, "stiff_vibrations_per_cm": [1445, 1446, 3022, 3103, 3118], "bonded_neighbours_Å": {"Si2": "B83 2.06, Si4 2.35, Si5 2.36, Si14 2.37", "Si5": "C84 1.89, Si3 2.35, Si2 2.36, Si17 2.37", "B83": "C88 1.56, C92 1.56, Si2 2.06", "C84": "H86 1.09, H87 1.09, H85 1.09, Si5 1.89"}, "loewdin_charges_e": {"Si2": 0.08, "Si5": 0.35, "B83": 0.2, "C84": -0.71, "mean of all atoms": 0.04}, "gap_eV": {"r²SCAN+rVV10": 2.05, "HSE06-D3(BJ)": 2.48}, "dipole_e_Å": 0.23}]}, "structures": {"about": "Positions in Å of the reacting groups and the atoms that hold them, with the vacuum along +z. The slab is periodic in its plane, so two bonded atoms may be printed a cell apart. The minima and saddles are r²SCAN+rVV10's.", "the path's start": "Si2 3.76 1.17 15.17; Si3 7.65 1.34 14.82; Si4 1.95 2.67 14.86; Si5 5.57 2.35 14.45; Si14 3.89 0.05 13.05; Si17 5.74 4.12 12.96; B83 3.98 1.16 18.18; C84 4.65 2.59 18.16; H85 4.68 2.93 19.21; H86 5.68 2.60 17.81; H87 4.07 3.35 17.62; C88 2.42 1.04 18.37; H89 2.00 0.10 18.02; H90 2.25 1.06 19.46; H91 1.84 1.87 17.96; C92 4.88 -0.11 18.40; H93 5.85 -0.06 17.90; H94 5.10 -0.17 19.47; H95 4.40 -1.06 18.13", "the saddle": "Si2 3.76 1.25 15.05; Si3 7.74 1.34 14.81; Si4 1.95 2.73 14.81; Si5 5.68 2.46 14.72; Si14 3.82 -0.01 13.05; Si17 5.79 4.11 13.02; B83 4.53 1.62 17.10; C84 5.27 3.14 16.86; H85 5.85 3.27 17.79; H86 6.13 3.49 16.19; H87 4.54 3.93 16.78; C88 3.25 1.88 18.05; H89 2.67 0.97 18.18; H90 3.62 2.16 19.05; H91 2.57 2.67 17.73; C92 5.46 0.46 17.69; H93 6.29 0.12 17.08; H94 5.90 0.81 18.64; H95 4.86 -0.42 17.94", "the path's end": "Si2 3.83 1.31 15.00; Si3 7.69 1.36 14.84; Si4 1.93 2.69 14.86; Si5 5.75 2.67 14.94; Si14 3.84 0.00 13.03; Si17 5.76 4.06 13.02; B83 3.81 0.54 16.92; C84 5.80 3.63 16.58; H85 5.90 2.91 17.40; H86 6.64 4.32 16.62; H87 4.88 4.20 16.73; C88 2.49 0.66 17.76; H89 1.57 0.44 17.23; H90 2.53 0.09 18.69; H91 2.42 1.72 18.04; C92 5.09 0.10 17.68; H93 6.04 0.12 17.15; H94 5.18 0.73 18.58; H95 4.94 -0.91 18.08"}, "run_times": ["relaxations with the learned potential PET-MAD and D3(BJ) (82 atoms): 29 s on 8 vCPUs (AMD EPYC).", "search for the step's paths with the learned potential PET-MAD and D3(BJ) (95 atoms): 2,637 s on 16 vCPUs (AMD EPYC).", "r²SCAN+rVV10 relaxation in our DFT code, with the learned potential PET-MAD choosing the steps, 4 runs (82 to 95 atoms): 37 to 114 s each on 16 vCPUs (AMD EPYC).", "r²SCAN+rVV10 single point in our DFT code, with a search for lower electronic states, 7 runs (82 to 95 atoms): 81 to 286 s each on 16 vCPUs (AMD EPYC, Intel Xeon).", "r²SCAN+rVV10 relaxation of a molecule in our DFT code, with the learned potential PET-MAD choosing the steps (13 atoms): 23 s on 8 vCPUs (AMD EPYC).", "r²SCAN+rVV10 single point of a molecule in our DFT code, with a search for lower electronic states (13 atoms): 23 s on 8 vCPUs (AMD EPYC).", "r²SCAN+rVV10 search for saddles and their ends in our DFT code, with the learned potential PET-MAD choosing the steps (95 atoms): 1,186 s on 16 vCPUs (AMD EPYC).", "rev-vdW-DF2 single point of a molecule in our DFT code, with a search for lower electronic states (13 atoms): 14 s on 8 vCPUs (AMD EPYC).", "RPBE single point of a molecule in our DFT code, with a search for lower electronic states (13 atoms): 8 s on 8 vCPUs (AMD EPYC).", "HSE06-D3(BJ) single point of a molecule in our DFT code, with a search for lower electronic states (13 atoms): 18 s on 8 vCPUs (AMD EPYC).", "rev-vdW-DF2 single point in our DFT code, with a search for lower electronic states (82 atoms): 43 s on 16 vCPUs (AMD EPYC).", "RPBE single point in our DFT code, with a search for lower electronic states (82 atoms): 32 s on 16 vCPUs (AMD EPYC).", "HSE06-D3(BJ) single point in our DFT code, with a search for lower electronic states (82 atoms): 18 s on one H200.", "rev-vdW-DF2 single points on 3 structures in our DFT code, with a search for lower electronic states (95 atoms): 223 s on 16 vCPUs (AMD EPYC).", "RPBE single points on 3 structures in our DFT code, with a search for lower electronic states (95 atoms): 165 s on 16 vCPUs (AMD EPYC).", "HSE06-D3(BJ) single points on 3 structures in our DFT code, with a search for lower electronic states (95 atoms): 54 s on one H200.", "r²SCAN+rVV10 force constants by finite differences in our DFT code, 4 runs (82 to 95 atoms): 221 to 865 s each on 16 vCPUs (AMD EPYC, Intel Xeon).", "r²SCAN+rVV10 force constants by finite differences in our DFT code (13 atoms): 209 s on 8 vCPUs (AMD EPYC).", "single points of a molecule or a capped cluster in HSE06-D3(BJ), ωB97M-V, r²SCAN+rVV10, in a triple-zeta basis, in our DFT code, 5 runs (13 to 31 atoms): 6 to 53 s each on 8 vCPUs (AMD EPYC, Intel Xeon).", "CCSD(T) of a molecule or a capped cluster in a triple-zeta basis, with MP2 in a quadruple-zeta one, in our DFT code (18 atoms): 45 s on 16 vCPUs (AMD EPYC).", "CCSD(T) of a molecule or a capped cluster in a triple-zeta basis, with MP2 in a quadruple-zeta one, in our DFT code (13 atoms): 38 s on 8 vCPUs (AMD EPYC).", "CCSD(T) of a molecule or a capped cluster in a triple-zeta basis, with MP2 in a quadruple-zeta one, in our DFT code, 3 runs (31 atoms): 156 to 241 s each on 32 vCPUs (AMD EPYC)."]}